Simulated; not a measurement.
{"step": "NbCl5* + SiI3* → NbCl4* + SiClI3*", "face": "NbSi₂(10-12)", "about": "Part of a network of reactions for the thermal atomic layer deposition of NbSi2 on itself. The slab was cut from the crystal at rev-vdW-DF2's lattice (a = 4.810, c = 6.607 Å), and is 7.6 Å thick, with its lowest 52% of atoms held and Si outermost. In rev-vdW-DF2 it had the lowest surface energy, by only 1 to 3%, of 24 endings of 6 low-index faces that aren't polar, each in its smallest cell, at chemical potentials midway between those of the film's equilibria with its two neighbouring solids. In rev-vdW-DF2's tests of this slab with Cl, CO and an adatom, a finer k-mesh than the energies' moved an energy of adsorption by up to 0.006 eV (0.5%), a wider cell (where the site was the same) by 0.01 eV (1.0%), and more held layers by 0.03 eV (2.5%), where the percentages are of those energies' mean size.", "method": "Plane-wave PAW DFT in our DFT code. rev-vdW-DF2 made the structures and vibrations, from starts that learned potentials proposed, and r²SCAN+rVV10, optB88-vdW and RPBE are single points on those structures. optB88-vdW is close kin to rev-vdW-DF2, so their agreement shows little, and RPBE has no dispersion, so it binds large fragments too weakly. A star marks what is adsorbed. Each fragment is alone in its cell on a clean face, where a film that grows is crowded and rough. Energies are electronic, with no zero-point energy unless they say so. The slab is Nb36Si80, with its lowest 60 atoms held, in a cell of 2.05 nm² by 25 Å, with a dipole correction. Its k-mesh is 2×2 shifted for structures and 2×2 shifted for energies, which are extrapolated from a Gaussian smearing of 0.2 eV. Each energy had a search for lower electronic states. rev-vdW-DF2's also tested for a magnet, and the other methods have spin only where it found one. Wavenumbers are with the slab held still, so by the reduced mass the stretch of a bond to one of its atoms is too low, by up to about half where that atom is much the lighter. Reactants and products are each at their lowest found, and apart, from runs that aren't among those timed here. For a metal complex that any cycle doses, a whole silane, H2, O2, O3 and N2O, that is only among the forms in which it lands from the gas. Atoms count as bonded within 1.22 times the sum of their covalent radii plus 0.1 Å, and hollows of different stacking aren't told apart.", "search": "The learned potential PET-MAD began 36 scans and 80 guesses with the bonds half made, and refined the lowest, which it also tried at 24 other places. Another learned potential climbed from 32 copies of the lowest tops. DFT tried 2 of the lowest paths, and a lower one may exist. Moves between sites and conformers are taken to be faster than the step. One calculator jumped between all these structures, which is the likely cause of any warning on its trajectory's energy.", "known_errors": ["Against 15 barriers of small molecules on Ru, Rh, Ir and NiAl, derived from measurements (three are those of functionals that match molecular beams, one of them RPBE), the mean absolute error was 0.41 eV (46% of the mean size) in rev-vdW-DF2, 0.50 (55%) in r²SCAN+rVV10, 0.35 (39%) in optB88-vdW and 0.16 (18%) in RPBE. On average rev-vdW-DF2 put the 7 from the gas 0.56 eV (77%) too low, the 5 splittings on the surface 0.29 eV (31%) too low and the 3 recombinations 0.28 eV (22%) too high. In rev-vdW-DF2, 29 differences between them of over 0.2 eV (0.87 on average) were 58% off, and 86% had the right sign. So rev-vdW-DF2 missed our pass mark (0.2 eV and 25%, with differences under 50% off and 85% right in sign). RPBE met it. Trends between faces are barely tested. No measured case had a halogen, a precursor or a large ligand, or was on Mo or a silicide.", "In all 26 whole reactions that were checked against tabulated enthalpies (of metal halides, carbonyls and RuO₄), all four methods put the way from the gaseous precursor to the film too far uphill, by a mean 1.6 to 1.9 eV a molecule (47% to 57% of the mean size). Their spread doesn't show this error, and how it's shared among the steps is unknown.", "A random 162 steps were searched again on PET-MAD alone, about three times as hard and from another seed. In rev-vdW-DF2 its top was over 0.1 eV lower (about 14% of a typical barrier) in 24, and that much higher in 11. Only 10 of the lower ones were converged saddles that lead to the products, and those were at most 0.5 eV lower.", "As a test of the program alone, VASP made r²SCAN+rVV10 single points on the same structures for 1099 steps of smaller fragments without spin. Its barriers differed from our DFT code's by a mean 0.004 eV (0.6% of their mean size), and by at most 0.03."], "outcome": "The top is a saddle that was converged on DFT's forces, with a negative curvature along its mode. DFT relaxations from its two sides gave the structures before and after it. Those could stop at 0.05 eV/Å, so either may be a shelf and no true minimum.", "top_above_the_reactants_eV": {"r²SCAN+rVV10": 1.15, "optB88-vdW": 0.95, "RPBE": 1.34}, "reaction_energy_eV": {"rev-vdW-DF2": 0.78, "r²SCAN+rVV10": 0.69, "optB88-vdW": 0.75, "RPBE": 0.46, "range": "0.32 eV, 48% of their mean size (0.09 eV without RPBE)", "signs": "agree"}, "rates": {"about": "By transition-state theory, at kT/h over the highest in free energy of the top and the two sides, with no tunnelling, diffusion or count of equivalent paths. Where two fragments meet, a constant is per site, and is to be multiplied by both coverages. The adsorbate's atoms vibrate harmonically on a rigid slab, with imaginary modes and those under 50 cm⁻¹ raised to that, which understates the entropy of what is loosely bound.", "°C": [200, 300, 400], "forward": {"rev-vdW-DF2_zero_point_change_to_the_top_eV": 0.0, "rev-vdW-DF2_prefactor_over_the_top_at_300_°C_per_s": "2.4e+12", "log10_rate_constant_per_s": {"rev-vdW-DF2": [0.9, 2.9, 4.3], "r²SCAN+rVV10": [0.2, 2.3, 3.8], "optB88-vdW": [2.3, 4.1, 5.3], "RPBE": [-1.8, 0.6, 2.4], "range": [4.1, 3.5, 2.9], "range_without_RPBE": [2.1, 1.8, 1.5]}}, "backward": {"rev-vdW-DF2_zero_point_change_to_the_top_eV": 0.0, "rev-vdW-DF2_prefactor_over_the_top_at_300_°C_per_s": "7.4e+11", "log10_rate_constant_per_s": {"rev-vdW-DF2": [8.7, 9.3, 9.7], "r²SCAN+rVV10": [7.0, 7.8, 8.4], "optB88-vdW": [9.8, 10.1, 10.4], "RPBE": [2.5, 4.1, 5.3], "range": [7.3, 6.0, 5.1], "range_without_RPBE": [2.8, 2.3, 2.0]}}}, "in_rev-vdW-DF2": {"apart": {"NbCl5*": "Nb to 2 Nb and 5 Si; Cl to 1 Si (×2); Cl to 1 Nb (×2)", "SiI3*": "I to 1 Nb and 1 Si; Si to 1 Nb", "NbCl4*": "Nb to 2 Nb and 5 Si; Cl to 1 Si (×2); Cl to 1 Nb (×2)", "SiClI3*": "I to 1 Nb and 1 Si"}, "along_the_path": {"before": {"eV_against_the_top_on_the_structures_mesh": -0.25, "parting_Nb1–Cl4_Å": 2.64, "forming_Cl4–Si8_Å": 3.48, "bonded": "Nb to 3 Nb and 3 Si; Cl to 1 Nb (×3); Cl to 1 Si; Si to 1 Si; I to 1 Nb"}, "top": {"eV_against_the_top_on_the_structures_mesh": 0.0, "parting_Nb1–Cl4_Å": 3.12, "forming_Cl4–Si8_Å": 2.6, "bonded": "Nb to 3 Nb and 3 Si; Cl to 1 Nb (×3); Cl to 1 Si; Si to 1 Si; I to 1 Nb and 1 Si"}, "after": {"eV_against_the_top_on_the_structures_mesh": -0.71, "parting_Nb1–Cl4_Å": 3.91, "forming_Cl4–Si8_Å": 2.07, "bonded": "Nb to 3 Nb and 3 Si; Cl to 1 Nb (×3); Si to 1 Si; I to 1 Nb and 1 Si"}}, "at_the_top": {"bonds_to_the_slab_Å": {"Nb1–Si(s)": [2.5, 2.58, 3.2], "Nb1–Nb(s)": [3.32, 3.34, 3.44], "Cl3–Nb(s)": [2.57], "Cl4–Si(s)": [2.42], "Cl5–Nb(s)": [2.57], "Cl6–Nb(s)": [2.52], "Si8–Si(s)": [2.37], "I9–Nb(s)": [2.95], "I9–Si(s)": [3.06]}, "own_bonds_Å": {"Nb1–Cl2": 2.36, "Nb1–Cl3": 2.53, "Nb1–Cl5": 2.52, "Nb1–Cl6": 2.52, "Cl4–Si8": 2.6, "I7–Si8": 2.47, "Si8–I9": 2.88, "Si8–I10": 2.48}, "bader_charge_e": -1.44, "bader_charges_e": {"Nb1": 1.53, "Cl2": -0.52, "Cl3": -0.58, "Cl4": -0.6, "Cl5": -0.58, "Cl6": -0.56, "I7": -0.37, "Si8": 0.97, "I9": -0.35, "I10": -0.37}, "work_function_eV": {"clean": 4.98, "with_it": 5.27}, "d_band_centre_of_the_bonded_atoms_when_clean_eV": 0.62, "largest_move_of_a_slab_atom_Å": 0.43, "wavenumbers_cm-1": "158i 9 29 35 41 47 67 70 77 83 93 98 104 115 125 129 147 149 168 176 189 213 218 243 247 256 278 343 375 386", "structure_Å": "Nb1 0.00 0.00 1.30; Cl2 -0.17 -0.05 3.65; Cl3 -2.15 -1.31 1.53; Cl4 -2.40 1.91 1.90; Cl5 0.94 2.33 1.54; Cl6 2.43 -0.39 1.85; I7 -1.32 5.04 3.47; Si8 -3.36 4.29 2.30; I9 -4.64 6.87 2.18; I10 -5.11 3.26 3.71; Si(s) 0.36 -0.20 -1.88; Nb(s) 1.19 2.26 -1.01; Nb(s) -2.03 -1.28 -1.03; Nb(s) 2.61 -0.62 -0.65; Si(s) -1.44 1.44 -0.28; Si(s) 0.38 -2.10 -0.01; Si(s) -3.71 4.49 -0.04; Nb(s) -5.29 6.53 -0.68; Si(s) -4.36 8.98 -0.01"}}, "notes": ["SiClI3* is taken as it lands from the gas, with no full bond from its Si to the slab. A form with one may be much lower, and may be the one in which it lands on another face.", "Whatever has over nine atoms other than H is in a wider cell than the rest. Each energy is taken against its own cell's clean slab.", "Past the top further bonds part, to give NbCl4* + SiClI2* + I*, so the path doesn't end at the equation's products, and any backward rate follows only from detailed balance."], "run_times": ["a search for a fragment's poses with the learned potential PET-MAD (122 atoms): 1,534 s on 16 vCPUs (AMD EPYC).", "a search for a step's saddles with the learned potential PET-MAD (126 atoms): 5,722 s on 16 vCPUs (Intel Xeon).", "rev-vdW-DF2 search for a saddle and its ends in our DFT code, with the learned potential PET-MAD choosing the steps, 2 runs (126 atoms): 603 to 1,034 s each on 16 vCPUs (AMD EPYC).", "rev-vdW-DF2 relaxation of a slab in our DFT code (116 atoms): 73 s on 16 vCPUs (AMD EPYC).", "rev-vdW-DF2 single point on a slab in our DFT code, with a search for lower electronic states, 3 runs (116 to 126 atoms): 48 to 813 s each on 16 vCPUs (AMD EPYC, Intel Xeon).", "r²SCAN+rVV10 single point on a slab in our DFT code, with a search for lower electronic states, 2 runs (116 to 126 atoms): 156 s each on 16 vCPUs (AMD EPYC).", "optB88-vdW single point on a slab in our DFT code, with a search for lower electronic states, 2 runs (116 to 126 atoms): 54 to 67 s each on 16 vCPUs (AMD EPYC, Intel Xeon).", "RPBE single point on a slab in our DFT code, with a search for lower electronic states, 2 runs (116 to 126 atoms): 36 to 42 s each on 16 vCPUs (AMD EPYC).", "searches for saddles and their ends with a learned potential, and not DFT (126 atoms): 10 s on one shared H100.", "rev-vdW-DF2 force constants of an adsorbate by finite differences in our DFT code, 2 runs (126 atoms): 576 to 1,034 s each on 16 vCPUs (AMD EPYC, Intel Xeon)."]}